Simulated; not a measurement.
{"formula": "La2HfPt3Ge4", "space_group": "P-4m2", "property": "relaxed structure and formation energy", "method": {"name": "r²SCAN", "program": "dft", "known_error": "On alloys and other crystals with few anions or none in our tests, it missed measured formation enthalpies by 0.05 eV per atom and volumes by 1.5% on average. Its competing phases and elements may have used any of our builds. Put on one zero, their energies agreed within 0.13 meV per atom in nine of ten, but about one magnetic run in fifty ended in another state."}, "notes": ["A learned potential took the relaxation's first steps, and DFT finished it. No distortion of lower symmetry was looked for, except any that an order of spins or orbitals brings, so the crystal may be unstable against one.", "The values with spin–orbit coupling rest on a further run, with no atom moved. All the others leave it out.", "The hull is built from a list of measured and predicted phases of these elements, in the same method. Most of those were relaxed by a learned potential and then loosely by DFT, which in a few left the potential's cell as it was.", "In our tests the cohesive energies of 22 transition metals missed by 0.4 eV per atom on average, and a compound carries its elements' errors in proportion.", "The states at the Fermi level are averaged over about 0.1 eV.", "A label such as Pt1 counts that element's sites, in the structure's order.", "The formation energy is relative to double hcp La, hcp Hf, fcc Pt and diamond Ge.", "Our list of phases has no other structure of this formula, so none was compared."], "values": {"formation_energy_eV_per_atom": -1.017, "energy_above_hull_meV_per_atom": 71, "cohesive_energy_eV_per_atom": 5.69, "band_gap_eV": 0.0, "states_at_fermi_level_per_eV_per_atom": 0.38, "unenhanced_sommerfeld_coefficient_mJ_per_K2_per_mol_of_atoms": 0.9, "density_g_per_cm3": 10.93, "volume_Å3_per_atom": 20.24, "magnetic_order": "none", "formation_energy_with_spin_orbit_eV_per_atom": -1.007, "band_gap_with_spin_orbit_eV": 0.0, "states_at_fermi_level_with_spin_orbit_per_eV_per_atom": 0.4, "dimensions_of_bonding": 3, "is_polar": false, "nearest_neighbours_Å": {"Pt–Ge": 2.51, "Hf–Ge": 2.69, "La–Pt": 3.31}, "neighbours": {"La": "6 Pt (4 at 3.31 and 2 at 3.60 Å), 8 Ge (4 at 3.31 and 4 at 3.34 Å) and 2 Hf at 3.60 Å", "Hf": "4 Ge at 2.69 Å, 4 Pt at 3.05 Å and 4 La at 3.60 Å", "Pt1": "4 Ge at 2.69 Å, 4 Hf at 3.05 Å and 4 La at 3.60 Å", "Pt2": "5 Ge (4 at 2.51 and 1 at 2.54 Å) and 4 La at 3.31 Å", "Ge1 and Ge2": "4 Pt at 2.51 Å, 4 Ge at 3.05 Å and 4 La at 3.34 Å", "Ge3": "3 Pt (1 at 2.54 and 2 at 2.69 Å), 2 Hf at 2.69 Å and 4 La at 3.31 Å"}, "shortest_distances_of_other_pairs_Å": {"Pt–Pt": 3.99}, "lowest_mixture_of_other_formulas": [{"formula": "LaPtGe2", "space_group": "Cmcm", "share_of_atoms": 0.4, "formation_energy_eV_per_atom": -1.011, "structure_is_by_analogy": true}, {"formula": "HfPtGe", "space_group": "F-43m", "share_of_atoms": 0.3, "formation_energy_eV_per_atom": -1.07, "structure_is_by_analogy": true}, {"formula": "LaPtGe", "space_group": "I4_1md", "share_of_atoms": 0.3, "formation_energy_eV_per_atom": -1.206, "structure_is_from": "the Materials Project"}], "energy_above_that_mixture_meV_per_atom": 71}, "structure": {"cell": {"a": 4.319, "c": 10.851}, "sites": [["La", "2g", 0, 0.5, 0.2653], ["Hf", "1a", 0, 0, 0], ["Pt", "1b", 0.5, 0.5, 0], ["Pt", "2g", 0, 0.5, 0.618], ["Ge", "1c", 0.5, 0.5, 0.5], ["Ge", "1d", 0, 0, 0.5], ["Ge", "2g", 0, 0.5, 0.8519]], "relaxed_in": "r²SCAN", "before_relaxation": {"source": "a calculated one from the Alexandria database", "space_group": "P-4m2", "cell": {"a": 4.332, "c": 10.951}, "sites": [["La", "2g", 0, 0.5, 0.2645], ["Hf", "1a", 0, 0, 0], ["Pt", "1b", 0.5, 0.5, 0], ["Pt", "2g", 0, 0.5, 0.6208], ["Ge", "1c", 0.5, 0.5, 0.5], ["Ge", "1d", 0, 0, 0.5], ["Ge", "2g", 0, 0.5, 0.8521]]}}, "notes_on_the_results": {"notes": ["No lower state came from starting with parallel spins."]}, "run_times": {"relaxation_and_ground_state": ["The learned potential PET-MAD, first guess at the structure, which DFT may not use (10 atoms): 16 s on 4 vCPUs (AMD EPYC).", "r²SCAN single point, 5 runs (10 atoms): from 20 s (192 k-points, light settings) to 46 s (192 k-points, spin-polarised, light settings) on 4 vCPUs (Intel Xeon), summing to 3.0 min.", "r²SCAN relaxation (10 atoms, 196 k-points, 4 steps): 11 s on 16 vCPUs (Intel Xeon).", "r²SCAN single point with band energies (10 atoms, 256 k-points, bands at 121 k-points): 18 s on 16 vCPUs (Intel Xeon).", "r²SCAN single point with density of states (10 atoms, 147 k-points, 1,176-point k-mesh for the density of states): 9 s on 16 vCPUs (AMD EPYC).", "r²SCAN+SOC single point with density of states (10 atoms, 147 k-points, 1,176-point k-mesh for the density of states): 47 s on 16 vCPUs (Intel Xeon).", "Together these used 36 vCPU-minutes."]}}